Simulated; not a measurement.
{"material": "amorphous SiO₂/largely crystalline HfO₂ with an oxide layer of Pr, at 3.6×10¹⁴ cations/cm²", "family": "thinner and thicker dipole layers between amorphous silica and largely crystalline hafnia", "design": {"dopant": "Pr", "codopant": null, "share": 50, "cations": 4}, "added_cations_1e14_per_cm2": {"Pr": 3.63}, "method": "Learned potentials made this structure. NEP89 quenched the two films, and PET-MAD relaxed them, and then, with every mass set to 25 u, melted the middle of the stack at 5000 K, held it at 3200 K for 4.5 ps, cooled it to 1400 K in 9 ps and then to 100 K, and relaxed it. r²SCAN in our DFT code at 500 eV (PAW, Γ point, dipole correction) then relaxed it for up to 12 steps, towards 0.12 eV/Å. Atoms tagged 0 stayed where the potentials put them, and those tagged 2 moved as one body. The undoped stacks' and crystalline oxides' values were calculated beforehand in our DFT code, with the same PAW files. A threshold shift is the vacuum step of a blank, which is the same stack with a layer of HfO₂, less this stack's. The learned potential is poor for open 4f shells, so it melted La in place of Pr, and only the DFT relaxation tells the two apart. There Pr is trivalent, with its 4f electrons held in the core, so their levels are left out of the gap. The blank's layer has as many cations as this one. What HSE06 adds to the blank is taken from a blank with eight. No cell was tested for whether bonds still join the silica to the hafnia.", "check_against_measurements": "At this dose the method failed its check. With La, Al and Y, mean shifts from the blank were 0.165 V off, where predicting no shift gives 0.166, though the three came out in the measured order. From the stack with no layer, which wasn't the check's zero, they were 0.05 V off. The measured values were interpolated or scaled from other doses, and the other elements and quantities are unchecked at this one. No measured shift was compared for Pr.", "limits": "There is no silicon channel, gate metal or fixed charge, and the layer was put at the interface by hand. The potentials have no explicit long-range electrostatics. PET-MAD's energies favour large dipoles more than r²SCAN's do, so it probably exaggerates differences between layers. The slab's free faces can set its gap. The melt's height is fixed by an assumed volume for each oxide, which the added thickness mostly repeats.", "note": "This is one small glass. Its step scatters from glass to glass by 0.6 to 1.2 V, depending on the layer, so only the mean of many is a prediction. A state's shares are as our DFT code divides it among the atoms, and another division would give other shares.", "caution": "Some of these results are doubtful; see the notes after them.", "zero_of_the_shifts": "The blank only adds HfO₂ to HfO₂, which should shift nothing, yet its vacuum step lies 0.21 ± 0.05 V from that of the stack with no layer, for an unknown cause. So the zero of these shifts is unsure by about that much, and those from the blank were mostly more negative than the measured ones.", "threshold_shift_of_all_cells_V": {"mean": -0.309, "standard_error": 0.072, "cells": 127, "mean_from_the_stack_with_no_layer": -0.095}, "r2SCAN": {"vacuum_step_hafnia_less_silica_eV": -0.646, "slab_gap_eV": 3.552, "highest_filled_state_shares": {"Si": 0.0, "O": 0.94, "Hf": 0.06, "Pr": 0.0}, "lowest_empty_state_shares": {"Si": 0.0, "O": 0.43, "Hf": 0.57, "Pr": 0.0}, "threshold_shift_V": -1.523, "largest_force_left_eV_per_angstrom": 0.277, "dopants": {"Pr": {"effective_coordination_number": 5.31, "oxygen_bond_angstrom": 2.401, "share_of_its_oxygens_on_Si": 0.47, "share_of_its_oxygens_on_Hf": 0.58}}, "Si_O_Si_bridges": 45, "oxygens_on_one_Si": 7, "O_O_bonds": 0}, "structure_from_the_learned_potentials": {"cell_angstrom": [10.5, 10.5, 28.0], "elements": "Si Si O O Si O Si O Si Si O O O O O O Si O O Si O O Si O O O O O Si O O O O Si O O Si Si O O Si O Si Si O O Si Si O O O O O O Si O O O O O O O Si O O Si O Si Si O O Si O O O O O O Hf O Hf O O O Hf O O O O O O O Hf O O Hf O O O Hf O Hf Hf Hf Hf O Hf O Hf Hf O Hf O O O O O Hf O O Hf Hf O O Hf Hf O O O O O O O O O Hf Hf O O O Hf O Hf Hf O Pr Pr O O Pr Pr O O O", "tags": "0101000011100001110111100100111111100110000111000101011000111001111011102221111221112111112212221111212212212112212121122121211112111222112111121111111111", "positions_angstrom": [[4.026, 0.804, 5.997], [8.804, 4.63, 10.14], [7.85, 9.579, 5.151], [7.944, 6.01, 9.891], [6.425, 9.243, 5.909], [7.815, 1.216, 8.365], [9.622, 6.257, 5.826], [5.628, 2.714, 8.644], [4.929, 7.933, 10.924], [2.63, 2.499, 10.684], [1.545, 5.521, 11.694], [0.784, 2.546, 5.306], [5.471, 4.987, 5.357], [0.204, 5.222, 5.126], [9.85, 6.064, 7.445], [5.808, 7.66, 9.527], [6.96, 2.165, 9.378], [2.058, 9.722, 9.183], [6.724, 6.075, 7.418], [6.509, 6.294, 9.027], [10.169, 4.379, 9.364], [3.517, 3.718, 10.082], [0.557, 4.322, 12.098], [9.876, 7.841, 5.479], [8.093, 5.905, 5.317], [6.085, 5.396, 16.288], [2.8, 4.302, 5.245], [1.184, 4.244, 7.319], [9.63, 8.518, 13.956], [6.562, 1.556, 10.798], [1.635, 6.087, 9.087], [2.06, 1.805, 9.343], [6.309, 8.316, 16.552], [4.651, 3.975, 8.951], [5.561, 5.125, 9.592], [3.598, 0.368, 7.53], [8.024, 10.09, 8.274], [2.021, 6.604, 10.588], [3.56, 7.017, 10.748], [4.524, 2.376, 5.841], [1.084, 0.961, 5.609], [5.212, 10.276, 5.525], [9.383, 9.387, 5.721], [8.976, 9.75, 11.175], [9.437, 4.654, 11.659], [3.6, 1.543, 11.572], [1.238, 4.073, 5.707], [2.177, 0.593, 8.319], [4.113, 4.438, 7.498], [6.085, 0.268, 12.949], [6.049, 7.687, 5.51], [4.448, 9.481, 11.133], [2.629, 0.649, 5.129], [8.073, 9.506, 9.819], [7.161, 1.237, 12.29], [6.734, 9.429, 7.511], [9.28, 9.691, 7.326], [1.032, 0.646, 7.197], [7.875, 3.424, 9.765], [1.304, 2.989, 11.511], [1.054, 7.866, 10.804], [10.432, 10.447, 5.028], [4.257, 4.004, 5.941], [7.482, 2.36, 13.415], [10.36, 7.054, 13.934], [1.314, 9.431, 10.582], [10.384, 10.126, 10.508], [0.467, 5.274, 8.339], [3.606, 10.47, 12.129], [8.637, 0.6, 12.003], [3.411, 8.618, 17.199], [6.55, 6.152, 5.824], [5.423, 9.792, 22.16], [7.889, 8.372, 20.818], [2.874, 9.915, 22.273], [6.422, 1.028, 16.465], [9.589, 6.054, 17.171], [0.19, 1.174, 20.306], [9.9, 1.146, 18.309], [10.396, 9.943, 22.316], [9.725, 1.369, 21.964], [8.327, 5.648, 14.916], [0.113, 8.182, 20.243], [5.852, 7.504, 12.137], [9.492, 4.706, 21.831], [5.828, 4.964, 13.263], [4.049, 3.299, 18.085], [6.813, 6.436, 18.572], [3.76, 1.165, 16.702], [0.163, 4.783, 20.162], [2.985, 6.573, 22.201], [7.913, 4.521, 20.647], [5.273, 1.55, 18.126], [0.488, 3.032, 22.11], [8.358, 6.398, 22.291], [6.645, 9.977, 20.59], [8.973, 8.572, 12.323], [3.402, 6.63, 15.02], [5.356, 4.97, 20.215], [10.299, 5.384, 15.167], [5.453, 1.316, 20.355], [5.072, 8.067, 18.083], [4.128, 8.255, 21.712], [1.818, 3.028, 20.584], [4.755, 5.235, 14.796], [2.641, 8.282, 20.298], [1.53, 9.978, 20.667], [1.546, 4.88, 16.463], [4.18, 1.069, 21.964], [7.585, 9.974, 17.039], [0.976, 7.968, 16.328], [9.55, 8.048, 21.868], [0.298, 6.458, 22.172], [5.368, 8.164, 20.106], [2.718, 4.82, 20.357], [6.555, 3.005, 18.332], [5.706, 1.759, 22.972], [2.561, 2.867, 16.672], [9.239, 0.546, 16.484], [8.576, 2.978, 22.672], [6.854, 6.347, 20.774], [10.402, 4.339, 18.045], [7.964, 0.888, 21.242], [9.239, 2.938, 18.684], [4.248, 4.956, 21.866], [7.736, 6.793, 16.507], [0.828, 9.98, 18.485], [4.113, 6.234, 17.985], [1.291, 6.556, 18.558], [3.404, 3.033, 22.035], [8.639, 8.313, 17.699], [3.832, 3.542, 15.179], [9.833, 3.602, 16.144], [5.476, 6.785, 22.148], [2.658, 1.164, 20.443], [1.611, 6.482, 20.603], [5.577, 4.701, 18.213], [8.292, 0.15, 18.842], [5.936, 4.311, 22.652], [1.368, 2.873, 18.43], [2.544, 6.727, 16.814], [3.66, 0.003, 13.749], [0.049, 8.126, 18.074], [6.765, 2.826, 21.733], [2.061, 10.014, 11.868], [5.276, 1.614, 14.564], [2.149, 9.974, 15.521], [1.324, 1.631, 15.696], [8.354, 8.366, 14.998], [7.565, 6.287, 12.765], [9.707, 1.832, 14.571], [0.339, 4.082, 13.671], [5.886, 10.022, 18.546], [0.01, 9.845, 14.204]]}, "structure_after_r2SCAN": {"cell_angstrom": [10.5, 10.5, 28.0], "elements": "Si Si O O Si O Si O Si Si O O O O O O Si O O Si O O Si O O O O O Si O O O O Si O O Si Si O O Si O Si Si O O Si Si O O O O O O Si O O O O O O O Si O O Si O Si Si O O Si O O O O O O Hf O Hf O O O Hf O O O O O O O Hf O O Hf O O O Hf O Hf Hf Hf Hf O Hf O Hf Hf O Hf O O O O O Hf O O Hf Hf O O Hf Hf O O O O O O O O O Hf Hf O O O Hf O Hf Hf O Pr Pr O O Pr Pr O O O", "tags": "0101000011100001110111100100111111100110000111000101011000111001111011102221111221112111112212221111212212212112212121122121211112111222112111121111111111", "positions_angstrom": [[4.026, 0.804, 5.997], [8.781, 4.618, 10.105], [7.85, 9.579, 5.151], [7.92, 6.0, 9.864], [6.425, 9.243, 5.909], [7.815, 1.216, 8.365], [9.622, 6.257, 5.826], [5.628, 2.714, 8.644], [4.823, 7.944, 10.88], [2.631, 2.538, 10.676], [1.449, 5.555, 11.758], [0.784, 2.546, 5.306], [5.471, 4.987, 5.357], [0.204, 5.222, 5.126], [9.85, 6.064, 7.445], [5.77, 7.651, 9.522], [6.947, 2.153, 9.359], [1.895, 9.755, 9.187], [6.724, 6.075, 7.418], [6.485, 6.298, 9.016], [10.116, 4.339, 9.298], [3.489, 3.774, 10.058], [0.486, 4.305, 12.087], [9.876, 7.841, 5.479], [8.093, 5.905, 5.317], [5.623, 5.487, 16.122], [2.8, 4.302, 5.245], [1.184, 4.244, 7.319], [9.411, 8.304, 13.811], [6.498, 1.42, 10.689], [1.528, 6.14, 9.158], [2.117, 1.82, 9.326], [5.927, 8.39, 16.4], [4.644, 3.976, 8.952], [5.567, 5.117, 9.592], [3.598, 0.368, 7.53], [8.024, 10.09, 8.274], [1.952, 6.644, 10.657], [3.52, 6.942, 10.723], [4.524, 2.376, 5.841], [1.084, 0.961, 5.609], [5.212, 10.276, 5.525], [9.383, 9.387, 5.721], [8.882, 9.6, 11.189], [9.385, 4.672, 11.623], [3.634, 1.681, 11.614], [1.238, 4.073, 5.707], [2.177, 0.593, 8.319], [4.113, 4.438, 7.498], [5.474, 0.303, 12.684], [6.049, 7.687, 5.51], [4.288, 9.466, 10.978], [2.629, 0.649, 5.129], [8.097, 9.438, 9.767], [6.819, 1.054, 12.221], [6.734, 9.429, 7.511], [9.28, 9.691, 7.326], [1.032, 0.646, 7.197], [7.838, 3.385, 9.864], [1.266, 3.034, 11.432], [1.094, 7.968, 10.937], [10.432, 10.447, 5.028], [4.257, 4.004, 5.941], [7.12, 2.12, 13.393], [10.173, 6.865, 13.926], [1.294, 9.547, 10.678], [10.31, 10.189, 10.763], [0.467, 5.274, 8.339], [3.768, 10.558, 12.151], [8.224, 0.23, 12.16], [3.022, 8.672, 17.06], [6.55, 6.152, 5.824], [4.878, 9.878, 22.032], [7.344, 8.459, 20.69], [2.329, 10.002, 22.145], [5.973, 1.09, 16.35], [9.095, 5.995, 16.968], [-0.35, 1.279, 20.176], [9.51, 1.273, 18.104], [9.852, 10.029, 22.188], [9.18, 1.455, 21.835], [7.931, 5.459, 14.739], [-0.441, 8.256, 20.108], [5.696, 7.598, 12.154], [8.947, 4.792, 21.702], [5.437, 4.927, 13.156], [3.551, 3.381, 17.96], [6.299, 6.533, 18.452], [3.349, 1.269, 16.554], [-0.365, 4.871, 20.034], [2.44, 6.659, 22.073], [7.368, 4.607, 20.518], [4.795, 1.633, 17.999], [-0.056, 3.118, 21.982], [7.813, 6.485, 22.163], [6.1, 10.063, 20.462], [8.904, 8.281, 12.149], [2.948, 6.711, 14.889], [4.823, 5.036, 20.077], [9.88, 5.173, 15.057], [4.908, 1.403, 20.226], [4.673, 8.091, 17.929], [3.583, 8.341, 21.584], [1.273, 3.114, 20.456], [4.305, 5.319, 14.623], [2.096, 8.368, 20.169], [0.985, 10.065, 20.539], [1.116, 4.916, 16.367], [3.635, 1.155, 21.836], [7.124, 10.068, 17.002], [0.579, 8.126, 16.247], [9.005, 8.134, 21.74], [-0.247, 6.544, 22.044], [4.808, 8.26, 19.967], [2.174, 4.906, 20.229], [6.064, 3.089, 18.165], [5.161, 1.845, 22.844], [2.091, 2.926, 16.544], [8.767, 0.557, 16.32], [8.031, 3.064, 22.544], [6.309, 6.433, 20.646], [9.9, 4.39, 17.968], [7.419, 0.975, 21.114], [8.735, 3.001, 18.599], [3.703, 5.042, 21.738], [7.339, 6.82, 16.229], [0.394, 10.093, 18.397], [3.632, 6.293, 17.827], [0.779, 6.645, 18.414], [2.859, 3.119, 21.907], [8.253, 8.348, 17.372], [3.397, 3.623, 15.044], [9.489, 3.434, 16.076], [4.932, 6.871, 22.02], [2.113, 1.25, 20.315], [1.066, 6.569, 20.475], [5.089, 4.789, 18.075], [7.94, 0.198, 18.715], [5.391, 4.398, 22.524], [0.858, 2.897, 18.295], [2.067, 6.798, 16.672], [3.45, 0.073, 13.804], [-0.384, 8.27, 17.943], [6.22, 2.912, 21.604], [2.123, 10.238, 11.835], [4.882, 1.794, 14.494], [1.897, 9.988, 15.397], [0.914, 1.564, 15.652], [7.984, 8.074, 14.613], [7.304, 6.172, 12.635], [9.417, 1.628, 14.412], [0.165, 3.915, 13.615], [5.453, 10.092, 18.428], [-0.306, 9.691, 14.084]]}, "notes_on_the_results": {"known_limit": "Where our DFT code holds a lanthanide's 4f shell in the core, it uses pslibrary's PAW files with an added f projector. That projector was set by agreement with VASP, so a repeat in VASP isn't wholly independent. "}, "run_times": ["melt and quench of 2 cells with the learned potential PET-MAD, 64 runs (154 atoms): 2,975 to 7,373 s each on 4 vCPUs (AMD EPYC, Intel Xeon).", "r²SCAN relaxation in our DFT code, 128 runs (154 atoms): 126 to 710 s each on 16 vCPUs (AMD EPYC, Intel Xeon).", "HSE06 single point in our DFT code, 4 runs (154 atoms): 412 to 942 s each on 16 vCPUs (AMD EPYC, Intel Xeon)."]}